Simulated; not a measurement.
{"formula": "Ba2LaBiO6", "space_group": "C2/m", "property": "surface energy and band edges", "of": {"face": "(1 0 0)", "terminations": ["half a plane of O, with LaBi at 0.38 Å beneath it as cut", "half a plane of O, with O at 1.68 Å beneath it as cut"]}, "method": {"name": "r²SCAN on a slab", "program": "dft"}, "notes": ["The cut leaves half of one plane on each side, and a face that ends in a whole plane can have very different values.", "The slab's two sides differ, so its energy and stress are their means, and any pair of numbers is in the order of the terminations.", "The slab is bare and stoichiometric. A learned potential (PET-OMat) chose its cut.", "The values leave out spin–orbit coupling.", "The remaining notes are on the crystal's structure and ground state.", "The gap in r²SCAN is typically 20 to 30% too narrow, by our tests."], "caution": "Some of these results are doubtful; see the notes after them.", "structure": {"cell": {"a": 10.715, "b": 6.205, "c": 6.27, "beta": 125.11}, "sites": [["Ba", "4i", 0.2475, 0, 0.739], ["La", "2a", 0, 0, 0], ["Bi", "2d", 0, 0.5, 0.5], ["O", "4i", 0.266, 0, 0.1887], ["O", "8j", 0.043, 0.2613, 0.3099]], "relaxed_in": "r²SCAN", "starting_structure": "a calculated one from the Materials Project", "slab": {"atoms": 50, "thickness_A": 21.9, "surface_cell": {"a": 6.21, "b": 6.27, "gamma": 90.0}}}, "values": {"mean_surface_energy_J_per_m2": null, "ionisation_energy_eV": null, "electron_affinity_eV": null}, "ground_state": {"method": "r²SCAN", "program": "dft", "energy_above_hull_meV_per_atom": 0, "magnetic_order": "none"}, "notes_on_the_results": {"notes": ["As cut, the slab has an electric field inside, from a polar cut or from charge that passes between its sides, and it wasn't relaxed. Another termination of this face needn't have one. Such a field tilts a slab's levels, and makes its energy depend on its thickness. So its figures are unreliable, and none is given as a value.", "The cut breaks 5.1 Ba–O (2.81 to 2.85 Å), 5.1 Bi–O (2.11 Å) and 5.1 La–O (2.36 to 2.38 Å) bonds per nm², besides 15.4 Ba–O (3.36 to 3.46 Å) contacts, for the two new faces together."], "on_the_method": {"known_error": "None applies, since it gives no value."}}, "run_times": {"this_property": ["The learned potential PET-OMat, first guess at the structure, which DFT may not use (10 atoms): 14 s on 4 vCPUs (AMD EPYC).", "The learned potential PET-OMat, screening and relaxations of candidate slabs, 3 runs (at most 128 atoms): from 74 s (1 face) to 5.5 min (12 faces) on 16 vCPUs (Intel Xeon), summing to 8.2 min.", "r²SCAN single point, 19 runs: from 11 s (20 atoms, 54 k-points) to 8.9 min (100 atoms, 49 k-points, cell with vacuum) on 16 vCPUs (AMD EPYC), summing to 23 min.", "r²SCAN single point, 6 runs: from 7 s (10 atoms, 80 k-points) to 20 s (30 atoms, 4 k-points, cell with vacuum) on 4 vCPUs (AMD EPYC), summing to 79 s.", "r²SCAN relaxation in a fixed cell, 6 runs (cell with vacuum): from 24 s (30 atoms, 9 k-points, 6 steps) to 66 s (80 atoms, 6 k-points, 9 steps) on 16 vCPUs (AMD EPYC), summing to 4.2 min.", "r²SCAN single point with band energies, 3 runs (cell with vacuum): from 65 s (50 atoms, 16 k-points, bands at 16 k-points) to 77 s (80 atoms, 8 k-points, bands at 17 k-points) on 16 vCPUs (AMD EPYC), summing to 3.5 min.", "r²SCAN single point with band energies, 2 runs (10 atoms, bands at 1 k-point): 7 s (60 k-points) and 7 s (48 k-points) on 4 vCPUs (AMD EPYC).", "HSE06 single point with band energies (10 atoms, 60 k-points, bands at 6 k-points): 21 s on 16 vCPUs (AMD EPYC).", "HSE06 single point, 3 runs (4 k-points, cell with vacuum): from 5.3 min (30 atoms) to 90 min (60 atoms) on 16 vCPUs (AMD EPYC), summing to 1.7 h.", "Together these used 38 vCPU-hours.", "These runs were for 6 cuts of its faces together."]}}